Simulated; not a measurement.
{"formula": "K2NaYI6", "space_group": "R3", "property": "orbital make-up of the electronic states", "method": {"name": "r²SCAN+rVV10, with Löwdin's projections of the states", "program": "our DFT code", "known_error": "In our tests on 61 crystals, our DFT code and VASP agreed within 0.05 eV on a centre and 1 point on a share nine times in ten, but another choice of orbitals often changes a share by 10 to 60% of itself, and typically moves a centre by 0.1 eV, or by 0.3 for an early metal's d and 0.7 for a metal's p."}, "notes": ["Our DFT code projects the states on free atoms' orbitals, made orthogonal by Löwdin's method, and our own script averages over energy, so counts and shares are approximate.", "A shell's centre is the mean energy of the middle 80% of its filled states, over all its element's atoms, and its marks are the means around their 10% and 90% points. Its count includes its share of the bonds, so a formally empty shell has one too.", "Energies are from the valence-band top, and states are counted down to −17 eV. A shell may have gaps between its marks, so its centre is a mean and needn't be a level. Weight in a distant band can pull a mark far out, and the centre too.", "The shares of the highest filled and the lowest empty state are means over any states that are degenerate with them. Those within 0.3 eV can differ, since a flatter band nearby can outweigh that state.", "The rest of the states lies in shells that aren't named, such as most elements' outer s, or in no orbital, as between the atoms. Most metals' empty p shells aren't projected on, so their neighbours' counts and shares take in part of that weight.", "The d shell of Y is wide enough to take in part of the neighbours' states, so its weight in the filled states can be too high.", "These states are calculated without spin–orbit coupling, which would split I 5p.", "The remaining notes are on the crystal's structure and ground state.", "The gap of a halide in r²SCAN+rVV10 is typically 25 to 35% too narrow, by our tests.", "With spin–orbit coupling a gap in r²SCAN+rVV10 is usually too narrow, so it needn't be nearer the real one than the gap without."], "values": {"filled_shells": {"K 3p": {"electrons_per_atom": 6.0, "centre_eV": -12.61, "lower_mark_eV": -12.7, "upper_mark_eV": -12.6}, "Y 4d": {"electrons_per_atom": 1.8, "centre_eV": null, "lower_mark_eV": null, "upper_mark_eV": -1.0}, "I 5p": {"electrons_per_atom": 5.5, "centre_eV": -1.04, "lower_mark_eV": -2.1, "upper_mark_eV": -0.2}}, "shares_within_0.3_eV_of_the_valence_band_top_percent": {"I 5p": 98, "the rest": 1}, "shares_within_0.3_eV_of_the_conduction_band_bottom_percent": {"Y 4d": 81, "I 5p": 10, "the rest": 8}, "shares_of_the_highest_filled_state_percent": {"I 5p": 99, "the rest": 1}, "shares_of_the_lowest_empty_state_percent": {"Y 4d": 81, "I 5p": 9, "the rest": 10}}, "structure": {"cell": {"a": 8.379, "c": 20.788}, "sites": [["K", "3a", 0, 0, 0], ["K", "3a", 0, 0, 0.4919], ["Na", "3a", 0, 0, 0.2116], ["Y", "3a", 0, 0, 0.7077], ["I", "9b", 0.0061, 0.4069, 0.4552], ["I", "9b", 0.073, 0.7225, 0.2885]], "relaxed_in": "r²SCAN+rVV10", "starting_structure": "a calculated one from the Alexandria database"}, "ground_state": {"method": "r²SCAN+rVV10", "program": "our DFT code", "energy_above_hull_meV_per_atom": 26, "magnetic_order": "none"}, "notes_on_the_results": {"notes": ["Part of Y 4d lies far down, among the s bands, which pull its lower mark down to −9.6 eV, and can pull its centre too, which comes out at −2.19 eV, so neither is given as a value.", "The highest energy at which K 3p holds most of the states is −12.56 eV, and the next band begins 1.00 eV above that."]}, "run_times": {"this_property": ["Our DFT code, r²SCAN+rVV10 single point with density of states (10 atoms, 4×4×4 k-mesh, 8×8×8 k-mesh for the density of states): 56 s on 16 vCPUs (Intel Xeon)."]}}